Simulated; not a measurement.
{"material": "amorphous Nb₅₃La₄₇ oxide", "nominal_atomic_percent": {"La": 15.51, "Nb": 17.49, "O": 67.0}, "how_its_cells_were_made": "The learned potential PET-MAD-S 1.6 cooled 6 melts of about 101 atoms (starting temperature 3700 to 4300 K) at 80 to 94 K/ps, with its pressure corrected to DFT's, to 45% of their starting temperature, and then to 300 K in a few ps. VASP, in r²SCAN+rVV10 without spin, then relaxed each glass's atoms and volume at 0 K. Springs kept the hot anions from pairing. So fast a quench leaves more disorder than a real glass has, and the composition may really crystallise or unmix.", "cell": "Number 4 of 6. One cell's values scatter about the glass's.", "atoms_in_the_cell": {"La": 16, "Nb": 18, "O": 69}, "structure": {"method": "A learned potential's quench, last relaxed in r²SCAN+rVV10 by our DFT code.", "cubic_cell_side_angstrom": 11.877, "positions_angstrom": {"La": [[1.72, 7.93, 1.49], [4.53, 4.54, 3.73], [7.48, 4.77, 1.5], [4.98, 6.98, 7.13], [6.4, 8.84, 0.0], [4.64, 3.01, 7.05], [8.18, 2.73, 8.95], [0.65, 0.18, 9.45], [11.05, 8.2, 9.98], [0.82, 10.85, 5.0], [4.4, 5.61, 11.17], [5.44, 0.35, 9.89], [0.76, 2.86, 4.1], [6.7, 11.48, 5.93], [6.79, 0.06, 2.14], [11.31, 4.52, 9.41]], "Nb": [[10.57, 6.06, 0.82], [10.23, 10.39, 7.6], [3.2, 10.69, 7.48], [7.62, 9.24, 8.6], [10.33, 1.76, 6.5], [0.48, 6.32, 6.37], [1.45, 4.45, 1.12], [7.81, 2.52, 4.84], [3.4, 9.28, 10.29], [7.68, 5.95, 10.16], [4.37, 2.29, 0.83], [9.19, 11.67, 11.27], [2.75, 2.81, 9.84], [3.74, 1.09, 3.66], [8.7, 5.56, 6.7], [10.47, 2.49, 0.47], [2.58, 8.02, 4.82], [5.17, 7.97, 3.0]], "O": [[4.65, 8.24, 4.87], [3.52, 8.94, 8.3], [5.13, 4.1, 1.04], [6.02, 2.27, 8.77], [8.91, 5.32, 8.58], [3.5, 4.41, 9.22], [11.84, 9.91, 8.48], [2.39, 3.89, 2.69], [5.1, 2.21, 2.76], [4.49, 10.29, 11.42], [6.33, 9.37, 2.52], [10.64, 0.43, 8.04], [1.84, 9.2, 3.46], [8.27, 10.85, 7.75], [2.9, 11.06, 9.42], [1.89, 0.63, 3.83], [10.48, 10.49, 5.82], [0.57, 7.81, 5.18], [7.18, 3.74, 3.62], [4.56, 7.79, 10.39], [4.83, 11.62, 7.33], [11.01, 0.54, 11.4], [0.07, 4.63, 11.63], [6.64, 10.16, 9.88], [10.05, 2.89, 10.57], [9.08, 1.35, 1.02], [2.8, 9.73, 5.85], [3.44, 2.53, 4.89], [11.42, 7.73, 0.41], [7.42, 6.73, 6.4], [0.26, 5.73, 2.07], [9.77, 10.28, 10.16], [7.84, 0.76, 4.0], [10.44, 3.2, 7.62], [4.95, 11.63, 4.07], [6.36, 8.99, 7.33], [7.98, 7.93, 10.04], [2.82, 3.52, 11.84], [10.4, 6.03, 6.03], [2.45, 5.98, 0.52], [2.52, 6.85, 6.37], [3.16, 6.83, 3.44], [3.12, 1.77, 8.39], [8.04, 0.72, 10.19], [9.88, 6.1, 10.83], [6.65, 6.44, 11.78], [9.07, 6.58, 1.67], [3.72, 1.52, 10.93], [8.08, 10.69, 0.58], [6.18, 1.91, 5.66], [6.21, 5.83, 9.05], [9.81, 2.71, 4.84], [1.76, 8.86, 11.03], [8.5, 1.26, 6.59], [0.9, 2.61, 9.75], [4.28, 8.05, 1.36], [3.25, 1.05, 1.73], [5.9, 1.31, 0.33], [1.65, 11.64, 7.16], [11.87, 1.23, 5.59], [0.9, 4.65, 5.75], [0.21, 6.51, 8.25], [9.5, 8.62, 8.01], [4.82, 5.03, 5.94], [9.74, 4.1, 1.2], [7.65, 4.23, 10.88], [6.04, 6.36, 2.92], [0.2, 2.73, 1.59], [7.88, 3.9, 6.4]]}}, "density": {"method": "The volume that VASP's r²SCAN+rVV10 gave after the learned potential's quench.", "known_error": "It was 4% from the measured density (root mean square) in 45 oxide glasses and dense films.", "g_per_cm3": 4.95}, "thermal_conductivity": {"method": "Calculated by the harmonic theory of Allen and Feldman, in r²SCAN+rVV10 without spin, by our plane-wave PAW DFT code. That relaxed the cell's atoms again at its volume, to 0.003 eV/Å, and found its force constants by perturbation theory, at 500 eV and Γ. They were interpolated to 4×4×4 wavevectors, with the long-ranged forces of the Born charges. A mode's diffusivity sums its couplings to the others by the heat flux, and we gave that sum's delta function a Gaussian's standard deviation of 0.95 meV, which is four spacings of the lower half of the modes. The modes have Bose–Einstein statistics, and the structure is frozen at every temperature. Anharmonicity, the long free paths of sound waves, any electrons' heat and a film's interfaces are left out.", "known_error": "It usually reads low, and it failed its check on films. For about 55 bulk oxide glasses at room temperature, it gave a median 0.8 of the measured value, and 0.65 to 1.1 for eight in ten. About a quarter of those were measured as diffusivities, which we multiplied by our own heat capacities. For 19 oxide and nitride films the median was 0.8 too, but that range was 0.5 to 1.6, and it predicted the changes between one laboratory's films no better than assuming none. In–Zn and In–Ga–Zn oxides read 0.45 to 0.75, and no oxide of Hf or Zr could be checked. Other temperatures are nearly unchecked, and the cold values can be much lower still, as Si₃N₄'s was at 100 K.", "cautions": ["Some of these results are doubtful; see the notes after them."], "at_300_k_w_per_m_k": 0.593, "along_x_y_and_z_at_300_k_w_per_m_k": [0.606, 0.593, 0.581], "by_temperature_w_per_m_k": {"100 K": 0.332, "150 K": 0.433, "200 K": 0.504, "250 K": 0.556, "300 K": 0.593, "400 K": 0.641, "500 K": 0.667, "600 K": 0.684}, "notes_on_the_results": {"cautions": ["In this cell, some interpolated modes away from Γ are imaginary, and are left out."]}}, "dielectric_response": {"method": "Perturbation theory in r²SCAN+rVV10 by our DFT code, on a shifted 2×2×2 mesh, with the ions' part from the harmonic modes at Γ. One soft mode can dominate that part in a cell.", "known_error": "These weren't themselves checked against measurements. In 356 oxide cells both constants were a median 2% above those of a method in VASP, whose static constant erred by about 25% against measured oxides. That one was 1.6 to 1.8 times too high for five of nine films with much La or Zr, and only 0.4 to 0.6 of the four highest measured constants, those of Nb₂O₅, SrTa₂O₆, LaLuO₃ and a bismuth borate.", "electronic_dielectric_constant": 3.91, "static_dielectric_constant": 19.3, "mean_born_charges_e": {"La": 4.32, "Nb": 5.14, "O": -2.34}}, "run_times": ["r²SCAN+rVV10 relaxation, perturbation theory with a field and Allen–Feldman sums in our DFT code (103 atoms): 792 s on 16 vCPUs (AMD EPYC)."]}